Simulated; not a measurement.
{"formula": "C8H8O2", "space_group": "P2_1/c", "property": "point defect", "of": {"defect": "H vacancy", "site": ["H", "4e", 0.3891, 0.6691, 0.6791]}, "method": {"name": "HSE06 supercell at one k-point, with the atoms held where r²SCAN+rVV10 left them after a search in PBEsol, and corrected for its size", "program": "VASP 6.6.1, with our DFT code for the band gap and the permittivities, and pydefect 0.10.1 for the correction"}, "notes": ["The remaining notes are on the crystal's structure and ground state.", "In a crystal of molecules, the gap in r²SCAN+rVV10 was typically 35 to 45% narrower than by G₀W₀ in our tests."], "caution": "Some of these results are doubtful; see the notes after them.", "structure": {"cell": {"a": 7.35, "b": 8.375, "c": 10.634, "beta": 93.59}, "sites": [["C", "4e", 0.1128, 0.1724, 0.3382], ["C", "4e", 0.1567, 0.0202, 0.3786], ["C", "4e", 0.1624, 0.1965, 0.9147], ["C", "4e", 0.2496, 0.5066, 0.996], ["C", "4e", 0.2574, 0.2208, 0.0315], ["C", "4e", 0.2855, 0.6715, 0.0369], ["C", "4e", 0.2988, 0.1256, 0.5715], ["C", "4e", 0.3763, 0.7026, 0.1647], ["H", "4e", 0.0399, 0.1925, 0.2479], ["H", "4e", 0.1162, 0.581, 0.8201], ["H", "4e", 0.1652, 0.5343, 0.4275], ["H", "4e", 0.2953, 0.1187, 0.0902], ["H", "4e", 0.2977, 0.6513, 0.2387], ["H", "4e", 0.3692, 0.1085, 0.6631], ["H", "4e", 0.3891, 0.6691, 0.6791], ["H", "4e", 0.5117, 0.6478, 0.1725], ["O", "4e", 0.1147, 0.0512, 0.872], ["O", "4e", 0.24, 0.7164, 0.4665]], "relaxed_in": "r²SCAN+rVV10", "starting_structure": "a measured one from the Crystallography Open Database"}, "values": {"host_band_gap_eV": 3.69, "stable_charges": [1, 0, -1], "transition_levels": [{"charges": "+1/0", "above_valence_band_eV": 1.36, "below_conduction_band_eV": 2.33}, {"charges": "0/-1", "above_valence_band_eV": 2.03, "below_conduction_band_eV": 1.66}]}, "ground_state": {"method": "r²SCAN+rVV10", "program": "our DFT code", "energy_above_hull_meV_per_atom": 169, "magnetic_order": "none"}, "notes_on_the_results": {"notes": ["Charges from +3 to −1 were calculated, in a supercell of 144 atoms whose images lie 11.1 Å apart. There, at one mean-value k-point, away from Γ, VASP relaxed 13 defect structures with PBEsol, and then, with r²SCAN+rVV10, the best at each charge that the defect held. A relaxation stops, often at its first step in the second functional, once it is predicted to gain under 4 meV more in the first or 8 meV in the second, and that gain is counted. One that runs out of steps may have up to 50 meV left. The size correction (after Kumagai and Oba) uses a static permittivity of 2.7 to 4.7 by axis. Of two sites it is on the one that is lowest at a charge of +1, by 1.32 eV in PBEsol. Its other charges were started only there, and on another site its levels may differ. Of the eight sites that H has, only three were calculated.", "VASP then ran HSE06 on three of the defect's structures and on the perfect cell, with the atoms held. Those are the states that were stable in r²SCAN or might become so, and the hybrid hasn't tested any other charge. The valence-band top is the perfect cell's highest level, moved by r²SCAN's step from its k-point to the true top, and the gap of 3.7 eV is HSE06's by our DFT code.", "As the Fermi level rises through the gap, the defect's charge goes from +1 to 0, then −1. (+1/0) lies 1.36 eV above the valence-band top and 2.33 eV below the conduction-band bottom. (0/−1) lies 2.03 eV above the valence-band top and 1.66 eV below the conduction-band bottom.", "Counting from the valence-band top, the study from r²SCAN+rVV10's energies, in the same gap, has (+1/0) at 1.24 eV; (0/−1) at 1.90 eV.", "At a charge of +1, one H atom nearby moves 2.9 Å, into the empty site (so that the vacancy is then on that atom's site), and then has 1 C at 1.09 Å, and 4 atoms have between them formed 1 H–O bond of 1.06 Å and 1 C–C bond of 1.58 Å. At a charge of 0, with one unpaired electron and 61% of the atoms' spin on three C, one H atom nearby moves 2.7 Å, into the empty site (so that the vacancy is then on that atom's site), and then has 1 C at 1.09 Å, and two C have formed a bond of 1.60 Å. At a charge of −1, one H atom nearby moves 2.1 Å, into the empty site (so that the vacancy is then on that atom's site), and then has 1 C at 1.08 Å, and one H and one O have formed a bond of 1.05 Å.", "At a charge of −1, HSE06 leaves a force of 1.1 eV/Å, net of any in the perfect cell, on an atom, so that state might gain up to some tenths of an eV by relaxing.", "It didn't settle on every site, so a lower one may have been missed.", "At a charge of +1, 0 and −1 the vacancy has moved from the site that is named to a neighbouring one, which may be of another kind. Only the nearest neighbours are listed, so longer bonds may be left out.", "HSE06 often makes so wide a gap too narrow, by a few tenths of an eV or, in the widest, by over 2 eV, so levels may lie further from one edge or both than is given, and one just inside the true gap may be missed.", "The remaining notes are on the crystal's structure and ground state.", "Its volume ends 5% smaller than in the measured structure from which it began. The calculation leaves out thermal and zero-point expansion."], "on_the_method": {"known_error": "This sort of defect wasn't checked systematically, but donors' levels deeper than 0.1 eV were 0.3 eV from measured ones on average, and anion vacancies' 0.5 eV."}}, "run_times": {"this_property": ["Our DFT code, r²SCAN single point, 2 runs (72 atoms): 7 s (18 k-points) and 13 s (60 k-points) on 16 vCPUs (AMD EPYC).", "Our DFT code, r²SCAN single point with band energies, 3 runs (72 atoms): from 7 s (36 k-points, bands at 4 k-points) to 21 s (18 k-points, bands at 68 k-points) on 16 vCPUs (AMD EPYC), summing to 36 s.", "Our DFT code, HSE06 single point (72 atoms, 18 k-points): 1.9 min on 32 vCPUs (AMD EPYC).", "Our DFT code, r²SCAN DFPT Γ-point phonons, permittivity and Born charges with their ground state (72 atoms, 24 k-points, further k-points of its own for the field's response): 3.5 min on 16 vCPUs (AMD EPYC).", "pydefect, finite-size charge corrections, 15 runs: 2 to 4 s each on 4 vCPUs (AMD EPYC), summing to 42 s.", "Its runs, timed or not, include those on the perfect crystal, and the semilocal search for the defect's structures."]}}